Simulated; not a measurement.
{"formula": "GaAlSb2", "space_group": "R3m", "property": "surface energy and band edges", "of": {"face": "(0 1 -1 5)", "terminations": ["Ga, with Sb at 0.36 Å beneath it as cut", "Sb, with Al at 0.35 Å beneath it as cut"]}, "method": {"name": "r²SCAN+rVV10 on a slab", "program": "dft"}, "notes": ["The cut breaks 4.9 Al–Sb (2.66 to 2.67 Å) and 2.4 Ga–Sb (2.65 Å) bonds per nm², for the two new faces together.", "The slab's two sides differ, so its energy and stress are their means, and any pair of numbers is in the order of the terminations.", "The slab is bare and stoichiometric. A learned potential (PET-OMat) chose its cut.", "The values leave out spin–orbit coupling.", "The remaining notes are on the crystal's structure and ground state.", "Without spin–orbit coupling, a narrow gap in r²SCAN+rVV10 of a compound of Sb, Te, Hg or Tl can be too wide as well as too narrow.", "With spin–orbit coupling a gap in r²SCAN+rVV10 is usually too narrow, so it needn't be nearer the real one than the gap without."], "caution": "Some of these results are doubtful; see the notes after them.", "structure": {"cell": {"a": 4.338, "c": 21.234}, "sites": [["Ga", "3a", 0, 0, 0], ["Al", "3a", 0, 0, 0.4997], ["Sb", "3a", 0, 0, 0.1246], ["Sb", "3a", 0, 0, 0.6253]], "relaxed_in": "r²SCAN+rVV10", "starting_structure": "a calculated one from the Materials Project", "slab": {"atoms": 32, "thickness_A": 22.5, "surface_cell": {"a": 4.34, "b": 9.7, "gamma": 77.1}}}, "values": {"mean_surface_energy_J_per_m2": null, "ionisation_energy_eV": null, "electron_affinity_eV": null}, "ground_state": {"method": "r²SCAN+rVV10", "program": "dft", "energy_above_hull_meV_per_atom": 3, "magnetic_order": "none"}, "notes_on_the_results": {"notes": ["As cut, the slab has an electric field inside, from a polar cut or from charge that passes between its sides, and it wasn't relaxed. Another termination of this face needn't have one. Such a field tilts a slab's levels, and makes its energy depend on its thickness. So its figures are unreliable, and none is given as a value."], "on_the_method": {"known_error": "None applies, since it gives no value."}}, "run_times": {"this_property": ["The learned potential PET-OMat, first guess at the structure, which DFT may not use (4 atoms): 8 s on 4 vCPUs (Intel Xeon).", "The learned potential PET-OMat, screening and relaxations of candidate slabs, 5 runs (at most 128 atoms): from 26 s (1 face) to 2.1 min (12 faces) on 16 vCPUs, summing to 4.7 min.", "r²SCAN+rVV10 relaxation in a fixed cell, 4 runs (cell with vacuum): from 22 s (28 atoms, 12 k-points, 4 steps) to 39 s (40 atoms, 9 k-points, 5 steps) on 16 vCPUs (AMD EPYC), summing to 2.0 min.", "r²SCAN+rVV10 single point, 12 runs: from 17 s (28 atoms, 9 k-points, cell with vacuum) to 2.1 min (48 atoms, 52 k-points, cell with vacuum) on 16 vCPUs (AMD EPYC), summing to 12 min.", "r²SCAN+rVV10 single point, 14 runs: from 7 s (4 atoms, 256 k-points) to 2.4 min (40 atoms, 21 k-points, cell with vacuum) on 4 vCPUs, summing to 13 min.", "r²SCAN+rVV10 single point (40 atoms, 21 k-points, cell with vacuum): 4 s on one H100 GPU.", "r²SCAN+rVV10 single point with band energies, 2 runs (40 atoms, cell with vacuum): 55 s (21 k-points, bands at 21 k-points) and 80 s (16 k-points, bands at 20 k-points) on 16 vCPUs (AMD EPYC).", "r²SCAN+rVV10 single point with band energies, 2 runs (4 atoms, bands at 1 k-point): 3 s (108 k-points) and 9 s (196 k-points) on 4 vCPUs.", "HSE06 single point with band energies (4 atoms, 108 k-points, bands at 1 k-point): 10 s on 16 vCPUs (AMD EPYC).", "HSE06 single point, 2 runs (28 atoms, cell with vacuum): 11 min (9 k-points) and 19 min (8 k-points) on 16 vCPUs (AMD EPYC).", "Together these used 14 vCPU-hours and 4 s of an H100.", "These runs were for 7 cuts of its faces together."]}}